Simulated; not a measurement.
{"formula": "AcAgS2", "space_group": "P-42_1m", "property": "effective masses", "method": {"name": "r²SCAN+rVV10 without spin–orbit coupling or phonons, as the bare bands' conductivity masses, averaged over each edge's carriers at 300 K", "program": "The DFT code and BoltzTraP2 26.3.1", "known_error": "In our tests against HSE06 with spin–orbit coupling, r²SCAN's mean masses were 8% off for the electrons of 12 semiconductors and 13% off for the holes of nine, which were mostly too light."}, "notes": ["A carrier's mass is the harmonic mean over directions.", "The distance to the next band is the least at one k-point, among the states within 0.1 eV of the edge.", "The remaining notes are on the crystal's structure and ground state.", "r²SCAN+rVV10 puts Cu's and Ag's filled d levels too high, so such a compound's gap is typically 0.6 to 1.1 eV too narrow, and can close."], "values": {"electron_mass_mₑ": 0.33, "electron_masses_by_direction_mₑ": {"in the ab plane": 0.34, "along c": 0.3}, "electron_density_of_states_mass_mₑ": 0.32, "effective_density_of_conduction_states_at_300_K_per_cm3": 4.5e+18, "conduction_bottom_at": "Γ", "distance_to_the_next_conduction_band_eV": 0.83, "hole_mass_mₑ": 1.0, "hole_masses_by_direction_mₑ": {"in the ab plane": 1.3, "along c": 0.73}, "hole_density_of_states_mass_mₑ": 1.0, "effective_density_of_valence_states_at_300_K_per_cm3": 2.7e+19, "valence_top_at": "Γ", "distance_to_the_next_valence_band_eV": 0.38}, "structure": {"cell": {"a": 6.851, "c": 4.558}, "sites": [["Ag", "2a", 0, 0, 0], ["Ac", "2c", 0, 0.5, 0.2918], ["S", "4e", 0.1993, 0.6993, 0.7876]], "relaxed_in": "r²SCAN+rVV10", "starting_structure": "a calculated one, made by putting other elements into a structure from the Materials Project or the Crystallography Open Database and relaxing it with the learned potential PET-OMat"}, "ground_state": {"method": "r²SCAN+rVV10", "program": "dft", "energy_above_hull_meV_per_atom": 94, "magnetic_order": "none"}, "notes_on_the_results": {"notes": ["The remaining notes are on the crystal's structure and ground state.", "The crystal lies 94 meV per atom above another structure of this formula, one from Alexandria in space group P2_1/c."]}, "run_times": {"this_property": ["r²SCAN+rVV10 single point with band energies, 2 runs (8 atoms, 48 k-points): 30 s (bands at 36 k-points) and 34 s (bands at 35 k-points) on 4 vCPUs (Intel Xeon).", "r²SCAN+rVV10 single point with band energies, 4 runs (8 atoms, 48 k-points): from 15 s (bands at 153 k-points) to 44 s (bands at 320 k-points) on 16 vCPUs (Intel Xeon), summing to 2.2 min.", "BoltzTraP2, band interpolation and Boltzmann transport (8 atoms, 3 bands, 302 irreducible k-points): 13 s on 4 vCPUs (AMD EPYC).", "Together these used 40 vCPU-minutes."]}}